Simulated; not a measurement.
{"formula": "V4MoFe3", "space_group": "Pmmm", "property": "electric field gradients and quadrupole couplings", "method": {"name": "r²SCAN", "program": "dft", "known_error": "In our tests on 74 crystals, none a known magnet or with a U, 83 quadrupole couplings lay typically 10% from the measured ones, but small ones can be far off, and in four salts with nearly degenerate d orbitals Fe's Mössbauer splittings were mostly 1.6 to 3 times too large."}, "notes": ["The gradients are for atoms at rest. Vzz is the tensor's principal value of largest size. A coupling is the size of eQVzz/h, for the isotope's tabulated quadrupole moment Q (Stone, IAEA, INDC(NDS)-0833, 2021). A site's number counts its element's sites in the structure's order.", "The gradients are those of the magnetic state, whose order, uneven filling of the orbitals or slight distortion can give a site a gradient or an asymmetry that the structure's symmetry forbids. Where it makes a site's atoms differ, the largest is given. An NQR line leaves out the hyperfine field of that order, which would split it.", "The remaining notes are on the crystal's structure and ground state.", "r²SCAN puts the magnetic metals Cr, Fe and Co too low in energy beside many of their compounds, so one that has been made can seem unstable, most of all where that element is among its competing phases.", "r²SCAN can give a metal moments that are too large, or that the real one lacks, and can choose the wrong order."], "caution": "Some of these results are doubtful; see the notes after them.", "structure": {"cell": {"a": 2.992, "b": 4.186, "c": 8.379}, "sites": [["V", "1a", 0, 0, 0], ["V", "1c", 0, 0, 0.5], ["V", "2r", 0, 0.5, 0.2549], ["Mo", "1f", 0.5, 0.5, 0], ["Fe", "1h", 0.5, 0.5, 0.5], ["Fe", "2s", 0.5, 0, 0.2535]], "relaxed_in": "r²SCAN", "starting_structure": "a calculated one from the Alexandria database"}, "values": {"sites": {"V1": {"Vzz_1e21_V_per_m2": 1.1, "asymmetry": 0.05, "Vzz_axis": "along c", "isotope": "51V", "quadrupole_coupling_size_MHz": 1.39, "highest_NQR_line_MHz": 0.297}, "V2": {"Vzz_1e21_V_per_m2": -0.7, "asymmetry": 0.19, "Vzz_axis": "along c", "isotope": "51V", "quadrupole_coupling_size_MHz": 0.877, "highest_NQR_line_MHz": 0.187}, "V3": {"Vzz_1e21_V_per_m2": 0.55, "asymmetry": 0.15, "Vzz_axis": "along b", "isotope": "51V", "quadrupole_coupling_size_MHz": 0.686, "highest_NQR_line_MHz": 0.147}, "Mo": {"Vzz_1e21_V_per_m2": -5.65, "asymmetry": 0.45, "isotope": "95Mo", "quadrupole_coupling_size_MHz": 3.01, "highest_NQR_line_MHz": 0.869}, "Fe1": {"Vzz_1e21_V_per_m2": -0.53, "asymmetry": 0.48}, "Fe2": {"Vzz_1e21_V_per_m2": 1.38, "asymmetry": 0.08}}}, "ground_state": {"method": "r²SCAN", "program": "dft", "energy_above_hull_meV_per_atom": 53, "magnetic_order": "ferrimagnetic"}, "notes_on_the_results": {"notes": ["By Löwdin's projections, V1's d orbitals hold 3.95 electrons, and dxy + dx²−y² − (dxz + dyz)/2 − dz² is +0.12, with z along the axis of Vzz; V2's d orbitals hold 3.94 electrons, and dxy + dx²−y² − (dxz + dyz)/2 − dz² is −0.04, with z along the axis of Vzz; V3's d orbitals hold 3.95 electrons, and dxy + dx²−y² − (dxz + dyz)/2 − dz² is +0.04, with z along the axis of Vzz. These counts move charge from anions to cations, so they compare only between sites with like neighbours, and to about 0.03 electron. A positive imbalance makes Vzz more positive, but uneven p orbitals, which aren't counted, often outweigh it.", "At Mo, Fe1 and Fe2, a coarser mesh of k-points may change the gradient by up to a quarter, or by 0.04 × 10²¹ V/m² where it is small."]}, "run_times": {"this_property": ["r²SCAN single point with electric field gradients, 2 runs (8 atoms, spin-polarised): 73 s (1,760 k-points) and 1.9 min (3,640 k-points) on 16 vCPUs (AMD EPYC).", "r²SCAN single point (8 atoms, 840 k-points, spin-polarised): 43 s on 16 vCPUs (AMD EPYC).", "Together these used 62 vCPU-minutes."]}}